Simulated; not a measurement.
{"series": "A free film of a compound in the phase tetragonal (P4₂/nmc) with (110) faces, 2 layers of cations thick, at its crystal's own lattice, with 2 × (O replaced by 2 F) on each face of the cell", "what_changes": "the compound", "about": "These values are gathered from the members' own records, and the series may have further members that aren't given here. A pair of members is compared in the methods that have both. The methods disagree on it if two put it in opposite orders, each by more than any stated margin, and it's otherwise too close to tell if one is within that margin. Signs are counted likewise. A percentage is null where the mean size is within the margin. Agreement between methods doesn't show that they're right.", "quantities": [{"quantity": "the film's energy over the compound's usual crystal, against free HF and H2O at 0 K, in meV per cation", "methods_and_checks": ["Single points, in VASP unless another code is named, on r²SCAN+rVV10 structures that the learned potential PET-MAD searched, at 0 K with static nuclei. One-shot HSE06 is HSE06's energy and levels on r²SCAN+rVV10's orbitals, without self-consistency. It hasn't been checked against measurements. A search with twice the effort, from another seed, found a lower form, by over 0.02 J/m², in 3 of 34 films with an ending or moved ions that keep their phase. The largest gain was 0.09 J/m², or 8% of their mean surface energy. The records give the forms so found, but a film with no such start may have missed as much."], "members": [{"member": "HfO2", "note": "It has left its phase, as it was cut.", "r²SCAN+rVV10": -1124.0, "r²SCAN": -1222.5, "PBEsol": -1020.8, "LDA": -1179.8, "one-shot HSE06": -1097.2, "HSE06": -1099.6}, {"member": "ZrO2", "note": "It has left its phase, as it was cut.", "r²SCAN+rVV10": -1146.7, "r²SCAN": -1236.8, "PBEsol": -1043.6, "LDA": -1197.9, "one-shot HSE06": -1126.7, "HSE06": -1130.3}, {"member": "Hf0.5Zr0.5O2", "note": "It has left its phase, as it was cut.", "r²SCAN+rVV10": -1137.6, "r²SCAN": -1231.9, "PBEsol": -1034.0, "LDA": -1190.6, "one-shot HSE06": -1114.1, "HSE06": -1117.1}], "agreement": {"margin": 3.0, "all methods": {"on_each_member's_sign": {"agree": 3, "disagree": 0}, "on_each_pair's_order": {"agree": 3, "disagree": 0}}, "r²SCAN against r²SCAN+rVV10": {"on_each_member's_sign": {"agree": 3, "disagree": 0}, "on_each_pair's_order": {"agree": 3, "disagree": 0}, "mean_difference": -94.3, "mean_absolute_difference_as_percent_of_the_mean_size": 8.3, "mean_absolute_difference_in_changes_between_members_as_percent_of_their_mean_size": 37.0}, "PBEsol against r²SCAN+rVV10": {"on_each_member's_sign": {"agree": 3, "disagree": 0}, "on_each_pair's_order": {"agree": 3, "disagree": 0}, "mean_difference": 103.0, "mean_absolute_difference_as_percent_of_the_mean_size": 9.1, "mean_absolute_difference_in_changes_between_members_as_percent_of_their_mean_size": 2.2}, "LDA against r²SCAN+rVV10": {"on_each_member's_sign": {"agree": 3, "disagree": 0}, "on_each_pair's_order": {"agree": 3, "disagree": 0}, "mean_difference": -53.3, "mean_absolute_difference_as_percent_of_the_mean_size": 4.7, "mean_absolute_difference_in_changes_between_members_as_percent_of_their_mean_size": 20.3}, "one-shot HSE06 against r²SCAN+rVV10": {"on_each_member's_sign": {"agree": 3, "disagree": 0}, "on_each_pair's_order": {"agree": 3, "disagree": 0}, "mean_difference": 23.4, "mean_absolute_difference_as_percent_of_the_mean_size": 2.1, "mean_absolute_difference_in_changes_between_members_as_percent_of_their_mean_size": 30.0}, "HSE06 against r²SCAN+rVV10": {"on_each_member's_sign": {"agree": 3, "disagree": 0}, "on_each_pair's_order": {"agree": 3, "disagree": 0}, "mean_difference": 20.4, "mean_absolute_difference_as_percent_of_the_mean_size": 1.8, "mean_absolute_difference_in_changes_between_members_as_percent_of_their_mean_size": 35.2}}}, {"quantity": "the film's gap, in eV", "methods_and_checks": ["Single points, in VASP unless another code is named, on r²SCAN+rVV10 structures that the learned potential PET-MAD searched, at 0 K with static nuclei. One-shot HSE06 is HSE06's energy and levels on r²SCAN+rVV10's orbitals, without self-consistency. The crystals' ionisation energies in HSE06, one-shot or self-consistent, against 9 from photoemission on oxides and GaN: 7% off on average (our mark is 10%), and 3 are too large in size; the changes between them are 71% off (mark 50%), and 24 of 27 go the right way. This missed our marks. A search with twice the effort, from another seed, found a lower form, by over 0.02 J/m², in 3 of 34 films with an ending or moved ions that keep their phase. The largest gain was 0.09 J/m², or 8% of their mean surface energy. The records give the forms so found, but a film with no such start may have missed as much. One-shot gaps are wider than self-consistent ones by 10% in TiO2, 32% in CeO2, and within 5% of them in our other compounds that had both."], "members": [{"member": "HfO2", "note": "It has left its phase, as it was cut.", "r²SCAN+rVV10": 5.16, "one-shot HSE06": 6.46, "HSE06": 6.37}, {"member": "ZrO2", "note": "It has left its phase, as it was cut.", "r²SCAN+rVV10": 4.65, "one-shot HSE06": 5.91, "HSE06": 5.81}, {"member": "Hf0.5Zr0.5O2", "note": "It has left its phase, as it was cut.", "r²SCAN+rVV10": 4.69, "one-shot HSE06": 5.97, "HSE06": 5.88}], "agreement": {"margin": 0.05, "all methods": {"on_each_member's_sign": {"agree": 3, "disagree": 0}, "on_each_pair's_order": {"agree": 2, "disagree": 0, "too_close_to_tell": 1}}, "one-shot HSE06 against r²SCAN+rVV10": {"on_each_member's_sign": {"agree": 3, "disagree": 0}, "on_each_pair's_order": {"agree": 2, "disagree": 0, "too_close_to_tell": 1}, "mean_difference": 1.28, "mean_absolute_difference_as_percent_of_the_mean_size": 26.5, "mean_absolute_difference_in_changes_between_members_as_percent_of_their_mean_size": 7.8}, "HSE06 against r²SCAN+rVV10": {"on_each_member's_sign": {"agree": 3, "disagree": 0}, "on_each_pair's_order": {"agree": 2, "disagree": 0, "too_close_to_tell": 1}, "mean_difference": 1.19, "mean_absolute_difference_as_percent_of_the_mean_size": 24.6, "mean_absolute_difference_in_changes_between_members_as_percent_of_their_mean_size": 9.8}}}, {"quantity": "the energy of the change from the bare film, against free HF and H2O at 0 K, in eV for each (O replaced by 2 F)", "methods_and_checks": ["Single points, in VASP unless another code is named, on r²SCAN+rVV10 structures that the learned potential PET-MAD searched, at 0 K with static nuclei. One-shot HSE06 is HSE06's energy and levels on r²SCAN+rVV10's orbitals, without self-consistency. It hasn't been checked against measurements. A search with twice the effort, from another seed, found a lower form, by over 0.02 J/m², in 3 of 34 films with an ending or moved ions that keep their phase. The largest gain was 0.09 J/m², or 8% of their mean surface energy. The records give the forms so found, but a film with no such start may have missed as much."], "members": [{"member": "HfO2", "note": "It has left its phase, as it was cut.", "r²SCAN+rVV10": -3.838, "r²SCAN": -3.755, "PBEsol": -3.399, "LDA": -3.765, "one-shot HSE06": -3.535, "HSE06": -3.529}, {"member": "ZrO2", "note": "It has left its phase, as it was cut.", "r²SCAN+rVV10": -3.621, "r²SCAN": -3.541, "PBEsol": -3.228, "LDA": -3.592, "one-shot HSE06": -3.385, "HSE06": -3.384}, {"member": "Hf0.5Zr0.5O2", "note": "It has left its phase, as it was cut.", "r²SCAN+rVV10": -3.898, "r²SCAN": -3.814, "PBEsol": -3.509, "LDA": -3.898, "one-shot HSE06": -3.639, "HSE06": -3.635}], "agreement": {"margin": 0.03, "all methods": {"on_each_member's_sign": {"agree": 3, "disagree": 0}, "on_each_pair's_order": {"agree": 3, "disagree": 0}}, "r²SCAN against r²SCAN+rVV10": {"on_each_member's_sign": {"agree": 3, "disagree": 0}, "on_each_pair's_order": {"agree": 3, "disagree": 0}, "mean_difference": 0.0823, "mean_absolute_difference_as_percent_of_the_mean_size": 2.2, "mean_absolute_difference_in_changes_between_members_as_percent_of_their_mean_size": 1.4}, "PBEsol against r²SCAN+rVV10": {"on_each_member's_sign": {"agree": 3, "disagree": 0}, "on_each_pair's_order": {"agree": 3, "disagree": 0}, "mean_difference": 0.407, "mean_absolute_difference_as_percent_of_the_mean_size": 10.8, "mean_absolute_difference_in_changes_between_members_as_percent_of_their_mean_size": 18.1}, "LDA against r²SCAN+rVV10": {"on_each_member's_sign": {"agree": 3, "disagree": 0}, "on_each_pair's_order": {"agree": 3, "disagree": 0}, "mean_difference": 0.034, "mean_absolute_difference_as_percent_of_the_mean_size": 0.9, "mean_absolute_difference_in_changes_between_members_as_percent_of_their_mean_size": 26.4}, "one-shot HSE06 against r²SCAN+rVV10": {"on_each_member's_sign": {"agree": 3, "disagree": 0}, "on_each_pair's_order": {"agree": 3, "disagree": 0}, "mean_difference": 0.266, "mean_absolute_difference_as_percent_of_the_mean_size": 7.0, "mean_absolute_difference_in_changes_between_members_as_percent_of_their_mean_size": 24.2}, "HSE06 against r²SCAN+rVV10": {"on_each_member's_sign": {"agree": 3, "disagree": 0}, "on_each_pair's_order": {"agree": 3, "disagree": 0}, "mean_difference": 0.27, "mean_absolute_difference_as_percent_of_the_mean_size": 7.1, "mean_absolute_difference_in_changes_between_members_as_percent_of_their_mean_size": 26.0}}}]}